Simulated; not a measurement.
{"formula": "Pt2AlSi", "space_group": "P4mm", "property": "Bader charges", "method": {"name": "r²SCAN, with Bader's analysis of the density", "program": "our DFT code", "known_error": "In our tests on over 100 crystals, our DFT code's and VASP's mean charges of an element differed by 0.01 e in the median, and by about 0.3 e at most, in perchlorates, where our DFT code's match a calculation with all the electrons."}, "notes": ["Sites are numbered by element in the order of the structure's list, and are given only where an element's atoms differ by 0.05 e or more.", "A Bader charge is not an oxidation state: in a salt it's usually smaller, and in an alloy it also counts how the atoms share the space.", "Our own script averages the atoms' charges, and gives any maximum of the density on a bond between two like atoms of a non-metal or metalloid to those atoms.", "Electrons between the atoms, as in an electride, count as an atom's unless the density has a maximum there.", "The values leave out spin–orbit coupling."], "values": {"mean_charges_e": {"Pt": -1.6, "Al": 2.16, "Si": 1.04}, "charges_of_unlike_sites_e": {"Pt1": -1.51, "Pt2": -1.69}, "mean_basin_volumes_Å3": {"Pt": 21.8, "Al": 4.9, "Si": 10.4}}, "structure": {"cell": {"a": 3.392, "c": 5.124}, "sites": [["Pt", "1a", 0, 0, 0], ["Pt", "1b", 0.5, 0.5, 0.3535], ["Al", "1a", 0, 0, 0.5211], ["Si", "1b", 0.5, 0.5, 0.8428]], "relaxed_in": "r²SCAN", "starting_structure": "a calculated one from the Alexandria database"}, "ground_state": {"method": "r²SCAN", "program": "our DFT code", "energy_above_hull_meV_per_atom": 102, "magnetic_order": "none"}, "run_times": {"this_property": ["Our DFT code, r²SCAN single point with Bader charges (4 atoms, 3,528 k-points): 18 s on 4 vCPUs (AMD EPYC)."]}}